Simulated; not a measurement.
{"defect": "interstitial C", "place": "in the electrode's outer plane at interface 1", "stack": "monoclinic HfO₂(001) between Ti₃AlC(001) electrodes", "series": ["Interstitial C, in a stack of monoclinic HfO₂(001) between Ti₃AlC(001) electrodes, by its depth", "Interstitials at interface 1, in a stack of monoclinic HfO₂(001) between Ti₃AlC(001) electrodes, by the element", "Interstitial C at the interface, for monoclinic HfO₂ between electrodes, by the electrode"], "model": "The clean cell has 276 atoms and an area of 132 Å², with sides of 11.5 and 11.6 Å. It repeats the electrode and the oxide with no vacuum, so it's a shorted capacitor with two interfaces, whose outer planes of metal are 18.8 Å apart. The electrode is 5 atomic planes of cubic antiperovskite Ti₃AlC(001), ending in its planes of Ti and Al, as a stand-in for TiAlC. It's strained by −1.7% and −3.0% in the plane, to fit the oxide, which has r²SCAN's lattice. The oxide has its exact formula, with no further oxygen for the electrode. From interface 1 to 2, its planes of 10 cations have 10, 20, 20, 20, 20, 20 and 10 O atoms before, between and after them. The learned potential PET-MAD annealed its faces from 2200 K, with springs that kept the electrode whole and the layers from mixing. r²SCAN took the lowest of 2 such stacks, tried 14 local disturbances on it (none of the last round lowered it by over 0.06 eV), and relaxed its atoms and period. It is one model, and a real interface has many structures.", "method": "Plane-wave PAW DFT, with waves that fade out about a cutoff of 510 eV and end at 561, a shifted 2×2×1 k-mesh and 0.2 eV of Gaussian smearing, extrapolated to none. The meta-GGA r²SCAN relaxed all the atoms. The screened hybrid HSE06, the meta-GGA LAK and the GGA PBEsol are single points on its structures. Each functional's last run had a search for lower electronic states, and a free spin unless a note says otherwise. A hybrid gives the oxide the widest gap of these, and is the least suited to the metal. The learned potential PET-MAD tried it in 14 voids of this region, and relaxed 26 more starts around the best. r²SCAN relaxed 5 of the resulting forms. Before r²SCAN's lowest form was chosen, another learned potential relaxed 64 distortions of the best so far, and r²SCAN relaxed 3 of the new forms that it gave. The lattice is the clean stack's. Every formation energy includes r²SCAN's step to a 4×4×1 mesh, which is +0.01 eV. The oxide's band edges are its bulk's in the same functional, lined up by the potential at its inner atoms. The cell is neutral, so any charge on the defect comes from the electrodes, whose Fermi level sets it. Every value is for this cell's 7.5 × 10¹³ defects per cm², with no correction to a lone defect. Inside the oxide that density favours smaller charges, lowers a positive defect's levels and raises a negative one's. No value has vibrations or temperature.", "known_errors": "Against 10 measured barriers for electrons, in stacks with stoichiometric interfaces, HSE06 was 1.34 eV off on average (42% of their size), mostly too low. That failed our check, as it did no better between like cases than predicting no change. Against 8 measured barriers for electrons, in stacks with oxidised interfaces, HSE06 was 0.80 eV off on average (25% of their size), mostly too low. That failed our check, as it did no better between like cases than predicting no change. A defect's shift of the barrier had the measured sign in 9 of 9 cases in HSE06, as a median over sites, though 7 of those medians were under 0.1 eV. No formation energy or size of a shift was checked. Where this model's barriers differ from a real gate's, a defect inside the oxide can take another charge there, and its energy differs by about its charge times that. In r²SCAN, doubling the cell's area (at one k-point) lowered the formation energies of charged defects inside the oxide by 0.07 to 0.21 eV in HfO₂ (four cases, averaging 3.5% of their mean size) and by 0.4 to 0.5 eV in SiO₂ (three, 23%). It moved two in amorphous Al₂O₃ by −0.1 and +0.7 eV, the second of which had rebuilt the small cell's glass, and two at an interface by up to 0.06 eV. A harder search, from other random starts, agreed within 0.02 eV in 22 of 23 sampled cases, and lowered one O vacancy in a glass by 1.4 eV (23%). Both used only PET-MAD. Further starts from another learned potential lowered 5 of 50 cases by over 0.1 eV, by a median of 0.4 eV (19%) and up to 4.8, and the method says whether this case had those. No search annealed, so a lower form can still be missed, above all in a glass.", "notes": ["In PBEsol the oxide's inner atoms hold a little charge at the Fermi level, in the tails of the electrode's states or in states of their own.", "With a free spin HSE06 makes a false magnet of this electrode (0.12 μB on its average atom), so its values here have no spin."], "conventions": "A formation energy exchanges atoms with graphite. A solid element has its r²SCAN structure and no spin. Edges and peaks count from the Fermi level, and the near atoms' places from the defect, with z rising through the oxide from interface 1 to 2. The barrier runs from the Fermi level to the oxide's conduction edge. The bands' shift fades towards a far electrode because the two are shorted. The barrier's shift follows that of the bands back to the nearer interface, and a positive one raises the electrode's effective work function.", "formation_energy_eV": {"HSE06": -1.28, "LAK": -0.96, "r²SCAN": -1.22, "PBEsol": -1.17}, "electron_barrier_of_the_clean_interface_eV": {"HSE06": 0.85, "LAK": 0.69, "r²SCAN": 0.57, "PBEsol": 0.41}, "shift_of_that_barrier_eV": {"HSE06": 0.02, "LAK": 0.03, "r²SCAN": 0.04, "PBEsol": 0.02}, "agreement_of_the_functionals": {"formation_energy": "the same sign in all, with a spread of 0.32 eV, or 28% of its mean size", "shift_of_the_barrier": "within 0.02 eV of zero in some, with a spread of 0.02 eV"}, "relaxed_structure": {"r²SCAN": {"bonds_angstrom": {"C277": {"Al96": 2.04, "Al91": 2.05, "Ti90": 2.16, "Ti92": 2.17, "Ti74": 2.33, "Hf110": 2.6}}, "largest_move_of_a_host_atom_angstrom": {"within 5 Å": 0.22, "beyond": 0.06}, "near_atoms_angstrom": {"C277": [0.0, 0.0, 0.0], "Al96": [-1.43, 1.39, -0.45], "Al91": [1.49, -1.35, -0.39], "Ti90": [1.41, 1.61, -0.33], "Ti92": [-1.33, -1.67, -0.41], "Ti74": [0.03, -0.03, -2.33], "Hf110": [-1.44, -0.34, 2.14], "O104": [-0.94, -2.21, 1.62], "O100": [-2.3, 1.36, 1.21], "O119": [0.23, 0.16, 3.05], "O98": [2.6, -1.25, 1.17], "C73": [1.47, 1.44, -2.47], "O103": [1.52, 2.26, 1.72], "C76": [-1.43, -1.47, -2.52], "Hf113": [2.15, 0.47, 2.45], "Ti60": [-2.83, 0.0, -2.53], "Ti79": [0.02, 2.85, -2.51]}}}, "other_minima_without_the_electronic_search": {"r²SCAN": [{"eV_higher": 0.42, "bonded_to": "three Ti, two Al and one Hf"}, {"eV_higher": 0.52, "bonded_to": "three Ti, two Al and two Hf", "spin_in_the_oxide_muB": 0.4}, {"eV_higher": 0.83, "bonded_to": "three Ti, two Al and one Hf", "spin_in_the_oxide_muB": 0.1}, {"eV_higher": 1.01, "bonded_to": "three Ti, two Al and one Hf", "spin_in_the_oxide_muB": 0.2}]}, "electrons": {"HSE06": {"oxide_edges_nearest_the_defect_in_the_clean_stack_eV": {"valence": -4.83, "conduction": 0.85}, "bader_charges": {"C277": -2.58, "Al96": 0.57, "Al91": 0.71, "Ti90": 1.34, "Ti92": 1.29, "Ti74": 1.32, "Hf110": 2.52}, "their_changes_from_the_clean_stack": {"Al96": 0.87, "Al91": 0.87, "Ti90": 0.21, "Ti92": 0.2, "Ti74": 0.11, "Hf110": 0.13}, "shift_of_the_oxide's_bands_eV_by_distance_from_that_interface": {"4 Å": 0.02, "7 Å": 0.02, "10 Å": 0.01, "12 Å": 0.01, "15 Å": 0.01}}, "LAK": {"oxide_edges_nearest_the_defect_in_the_clean_stack_eV": {"valence": -4.11, "conduction": 0.69}, "bader_charges": {"C277": -2.69, "Al96": 0.4, "Al91": 0.53, "Ti90": 1.45, "Ti92": 1.39, "Ti74": 1.46, "Hf110": 2.54}, "their_changes_from_the_clean_stack": {"Al96": 0.95, "Al91": 0.94, "Ti90": 0.2, "Ti92": 0.17, "Ti74": 0.1, "Hf110": 0.14}, "spin_on_the_near_atoms_muB": 0.03, "shift_of_the_oxide's_bands_eV_by_distance_from_that_interface": {"4 Å": 0.02, "7 Å": 0.02, "10 Å": 0.01, "12 Å": 0.01, "15 Å": 0.01}}, "r²SCAN": {"oxide_edges_nearest_the_defect_in_the_clean_stack_eV": {"valence": -4.02, "conduction": 0.57}, "bader_charges": {"C277": -2.57, "Al96": 0.53, "Al91": 0.65, "Ti90": 1.34, "Ti92": 1.29, "Ti74": 1.32, "Hf110": 2.47}, "their_changes_from_the_clean_stack": {"Al96": 0.87, "Al91": 0.87, "Ti90": 0.2, "Ti92": 0.18, "Ti74": 0.11, "Hf110": 0.12}, "spin_on_the_near_atoms_muB": 0.03, "shift_of_the_oxide's_bands_eV_by_distance_from_that_interface": {"4 Å": 0.03, "7 Å": 0.02, "10 Å": 0.02, "12 Å": 0.01, "15 Å": 0.01}}, "PBEsol": {"oxide_edges_nearest_the_defect_in_the_clean_stack_eV": {"valence": -3.56, "conduction": 0.41}, "bader_charges": {"C277": -2.42, "Al96": 0.64, "Al91": 0.75, "Ti90": 1.22, "Ti92": 1.17, "Ti74": 1.17, "Hf110": 2.35}, "their_changes_from_the_clean_stack": {"Al96": 0.79, "Al91": 0.79, "Ti90": 0.21, "Ti92": 0.19, "Ti74": 0.12, "Hf110": 0.12}, "spin_on_the_near_atoms_muB": 0.0, "shift_of_the_oxide's_bands_eV_by_distance_from_that_interface": {"4 Å": 0.02, "7 Å": 0.02, "10 Å": 0.01, "12 Å": 0.01, "15 Å": 0.0}}}, "run_times": ["survey of an interstitial's places with the learned potential PET-MAD (277 atoms): 135 s on 16 vCPUs (AMD EPYC).", "search of the defect's forms with the learned potential PET-MAD (277 atoms): 306 s on 16 vCPUs (Intel Xeon).", "relaxation with r²SCAN (276 atoms): 187 s on 16 vCPUs (AMD EPYC).", "single point with r²SCAN, 3 runs (276 to 277 atoms): 1,720 to 5,553 s each on 32 vCPUs (AMD EPYC, AMD EPYC 9755).", "relaxation with r²SCAN, 10 runs (276 to 277 atoms): 1,048 to 5,558 s each on 32 vCPUs (AMD EPYC, AMD EPYC 9755, Intel Xeon).", "relaxations with a learned potential, and not DFT (277 atoms): 8 s on one shared H100.", "single point with r²SCAN (276 atoms): 109 s on one H200.", "single point with r²SCAN (277 atoms): 2,443 s on 60 vCPUs (Intel Xeon).", "single point with HSE06, 2 runs (276 atoms): 100 to 821 s each on one H200.", "run in the DFT code that needed a larger machine (277 atoms): 2,327 s on 32 vCPUs (AMD EPYC 9755).", "single point with HSE06 (277 atoms): 2,351 s on 60 vCPUs (AMD EPYC).", "single point with LAK, 2 runs (276 to 277 atoms): 1,757 to 4,742 s each on 32 vCPUs (AMD EPYC, AMD EPYC 9755).", "single point with PBEsol, 2 runs (276 to 277 atoms): 1,761 to 2,129 s each on 32 vCPUs (AMD EPYC)."]}